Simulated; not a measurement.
{"formula": "Co3Rh2Ir4", "space_group": "C2/m", "property": "magnetocrystalline anisotropy and orbital moments", "method": {"name": "r²SCAN with spin–orbit coupling, in the projected form, by second variation, summed by tetrahedra, without the spins' canting", "program": "dft", "known_error": "On 20 ferromagnetic metals in our tests, given their measured structures and orders, it had the measured easy direction for 16 and the anisotropy constant within a factor of two for 10, but another order can reverse its sign. r²SCAN has no unique form for spins that can tilt. On 60 random magnets with small cells, in the DFT code but with smearing, older PAW data and coarser k-meshes, the spin–orbit part in its multicollinear form, which we trust less, differed from the projected form's by a median of 21%, and had the other sign for 6."}, "notes": ["The anisotropy field is 2K/M, the magnetic hardness is √(K/μ₀M²), and the bound on the energy product is for a coercivity as large as that field.", "With so heavy an element, second variation can be a third off a self-consistent result.", "The anisotropy is for 0 K, and includes the dipolar energy. We haven't tested the orbital moments against measurements.", "An element's sites are numbered as they come in the structure.", "The remaining notes are on the crystal's structure and ground state.", "r²SCAN puts the magnetic metals Cr, Fe and Co too low in energy beside many of their compounds, so one that has been made can seem unstable, most of all where that element is among its competing phases.", "r²SCAN can give a metal moments that are too large, or that the real one lacks, and can choose the wrong order."], "values": {"anisotropy_constant_MJ_per_m3": 1.79, "anisotropy_energy_meV_per_magnetic_atom": 0.44, "easy_axis": "[1 0 0.53]", "hard_axis": "[−0.45 0 1]", "direction_is_clear_of_the_k_point_error": true, "anisotropy_field_T": 6.2, "magnetic_hardness_parameter": 2.06, "bound_on_the_energy_product_kJ_per_m3": 105, "spin_magnetisation_T": 0.73, "orbital_moments_μB": {"spins along [1 0 0.53]": {"Co1": 0.105, "Co2": 0.084, "Rh": 0.024, "Ir1": 0.008, "Ir2": 0.032}, "spins along b": {"Co1": 0.074, "Co2": 0.095, "Rh": 0.027, "Ir1": 0.01, "Ir2": 0.041}}}, "structure": {"cell": {"a": 8.794, "b": 2.678, "c": 10.903, "beta": 112.82}, "sites": [["Co", "2a", 0, 0, 0], ["Co", "4i", 0.1198, 0, 0.4484], ["Rh", "4i", 0.4374, 0, 0.7741], ["Ir", "4i", 0.2222, 0, 0.8894], ["Ir", "4i", 0.3445, 0, 0.3427]], "relaxed_in": "r²SCAN", "starting_structure": "a calculated one from the Alexandria database"}, "ground_state": {"method": "r²SCAN", "program": "dft", "energy_above_hull_meV_per_atom": 42, "magnetic_order": "ferromagnetic"}, "notes_on_the_results": {"notes": ["Spin–orbit coupling is added to the collinear state by second variation. In r²SCAN the spin moments within atomic spheres are Co1 2.07, Co2 2.08, Rh 0.21, Ir1 0.15, Ir2 0.39 μB. The magnetic atoms are taken to be those of Co1 and Co2.", "The easiest direction is [1 0 0.53]. Spins along b cost 0.44 meV per magnetic atom more, and along [−0.45 0 1], the hardest, 1.01. The barrier between the first two is K = 1.79 MJ/m³, to within about 0.15 from the k-points and how they are summed.", "In meV per magnetic atom, the energy along b less that along [1 0 0.53] is made of +0.44 from spin–orbit coupling in second variation with smearing, +0.01 from removing the smearing and −0.02 from the dipolar fields between the atoms (without a sample's shape). Half the change in each element's spin–orbit energy is Co −0.17, Rh +0.11, Ir +0.59. That splits what two elements cause together equally between them, and would add up to the first part if second order were exact.", "Orbital moments are means over a site's atoms, projected on orthogonalised (Löwdin) atomic orbitals, in second variation, and positive where parallel to the atom's spin.", "The dipolar part is summed over the spin density of the run without spin–orbit coupling. It leaves out each atom's field on itself, taking an atom to be all the points that lie nearest to it.", "In its projected form, r²SCAN sees the spin density only along the direction that is being tested, so a tilt of the spins away from that direction has no exchange field. Symmetry lets the spins cant when they lie along some of these directions. The projected form leaves out the energy of that canting, which can exceed the whole anisotropy, and reverse its sign.", "The finest k-mesh has 10,935 points. The directions' energies are summed on it by tetrahedra, which have no smearing but converge more slowly with the k-mesh. The density, the spin and orbital moments and the elements' shares have a Gaussian smearing of 0.1 eV. The PAW data and the cutoff, of 627 eV, are the defaults of the DFT code."]}, "run_times": {"this_property": ["r²SCAN single point (9 atoms, 405 k-points, spin-polarised): 57 s on 8 vCPUs (Intel Xeon).", "NumPy and SciPy, dipolar sum over the spin density: 5 s on 8 vCPUs (Intel Xeon).", "r²SCAN single point with force-theorem magnetic anisotropy, continued from the converged state, 2 runs (9 atoms, 405 k-points, spin-polarised): 6.1 min (3,240-point k-mesh for the non-self-consistent bands) and 14 min (10,935-point k-mesh for the non-self-consistent bands) on 8 vCPUs (Intel Xeon).", "Together these used 2.8 vCPU-hours."]}}